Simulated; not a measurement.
{"formula": "SrBiO3", "space_group": "C2/m", "property": "Seebeck coefficient against doping and temperature", "of": {"carriers": "electrons"}, "method": {"name": "Boltzmann equation at a constant relaxation time, on HSE06's bands with spin–orbit coupling, as our own script fitted them to its levels and r²SCAN's", "program": "The DFT code and BoltzTraP2 26.3.1", "known_error": "In our tests on 16 doped crystals with gaps under 1 eV in r²SCAN, it missed 66 measured coefficients by 20 μV/K in the median, and nine in ten by under 70."}, "notes": ["BoltzTraP2 interpolated the bands from 597 k-points that symmetry leaves distinct, and misses further points near the edges by about 1 meV.", "Each mass is that of one parabolic band with as many electrons and the same conductivity or Seebeck coefficient. Those are of the electrons alone, and count the undoped crystal's own among them.", "The values without an axis are for grains of all orientations side by side. In so low a symmetry the axes are the conductivity's principal ones, which are found anew at each doping and temperature.", "While one sign of carrier conducts, the coefficient depends on how the relaxation time changes with energy, and not on its length. The second set of values has scattering in proportion to the density of states, which in doped crystals missed measurements by more, nearly always falling short, and sometimes had the wrong sign.", "Doping only moves the Fermi level in the static crystal's bands, which is crude at 10²¹ per cm³. Phonon drag and polarons are left out, and whether the crystal can be so doped or so heated isn't calculated."], "caution": "Some of these results are doubtful; see the notes after them.", "values": {"net_doping_per_cm3": [1e+18, 1e+19, 1e+20, 1e+21], "seebeck_coefficient_microvolt_per_K": {"300 K": [-358, -173, -68, null], "600 K": [-466, -275, -127, null], "900 K": [-497, -346, -178, null]}, "seebeck_coefficient_with_scattering_by_density_of_states_microvolt_per_K": {"300 K": [-306, -126, -24, null], "600 K": [-392, -201, -58, null], "900 K": [-442, -256, -92, null]}, "seebeck_coefficient_by_axis_microvolt_per_K": {"best conducting": {"300 K": [-356, -171, -62, null], "600 K": [-458, -266, -118, null], "900 K": [-496, -334, -167, null]}, "second": {"300 K": [-359, -175, -71, null], "600 K": [-470, -280, -132, null], "900 K": [-475, -354, -187, null]}, "third": {"300 K": [-360, -176, -79, null], "600 K": [-479, -288, -139, null], "900 K": [-523, -362, -189, null]}}, "conductivity_over_relaxation_time_1e18_per_ohm_m_s": {"300 K": [0.087, 0.86, 7.9, null], "600 K": [0.083, 0.82, 7.7, null], "900 K": [0.086, 0.78, 7.4, null]}, "conductivity_over_relaxation_time_by_axis_1e18_per_ohm_m_s": {"best conducting": {"300 K": [0.14, 1.4, 12, null], "600 K": [0.13, 1.3, 11, null], "900 K": [0.13, 1.1, 10, null]}, "second": {"300 K": [0.066, 0.66, 6.2, null], "600 K": [0.064, 0.64, 6.2, null], "900 K": [0.07, 0.62, 6.0, null]}, "third": {"300 K": [0.056, 0.56, 5.8, null], "600 K": [0.057, 0.57, 5.9, null], "900 K": [0.062, 0.58, 5.8, null]}}, "undoped_seebeck_coefficient_microvolt_per_K": {"600 K": -296, "900 K": -204}, "undoped_seebeck_coefficient_with_scattering_by_density_of_states_microvolt_per_K": {"600 K": -786, "900 K": -521}, "undoped_seebeck_coefficient_by_axis_microvolt_per_K": {"best conducting": {"600 K": -401, "900 K": -275}, "second": {"600 K": 10, "900 K": -8}, "third": {"600 K": -554, "900 K": -352}}, "undoped_conductivity_over_relaxation_time_1e18_per_ohm_m_s": {"600 K": 0.00073, "900 K": 0.03}, "undoped_conductivity_over_relaxation_time_by_axis_1e18_per_ohm_m_s": {"best conducting": {"600 K": 0.001, "900 K": 0.041}, "second": {"600 K": 0.00072, "900 K": 0.029}, "third": {"600 K": 0.00043, "900 K": 0.019}}, "undoped_carriers_of_each_sign_per_cm3": {"600 K": 6100000000000000.0, "900 K": 2.7e+17}, "fermi_level_above_the_conduction_band_bottom_eV": {"300 K": [-0.04, 0.03, 0.19, null], "600 K": [-0.14, -0.01, 0.17, null], "900 K": [-0.27, -0.09, 0.14, null]}, "conductivity_mass_in_electron_masses": {"300 K": [0.32, 0.33, 0.36, null], "600 K": [0.34, 0.34, 0.37, null], "900 K": [0.36, 0.36, 0.38, null]}, "seebeck_mass_in_electron_masses": {"300 K": [0.35, 0.35, 0.51, null], "600 K": [0.4, 0.42, 0.52, null], "900 K": [0.48, 0.49, 0.57, null]}, "highest_power_factor_over_relaxation_time_1e10_W_per_m_K2_s": {"300 K": 5.0, "600 K": 18, "900 K": 35}, "doping_at_that_power_factor_per_cm3": {"300 K": 7e+20, "600 K": 8e+20, "900 K": 9e+20}, "seebeck_coefficient_at_that_power_factor_microvolt_per_K": {"300 K": -33, "600 K": -60, "900 K": -83}, "with_a_coefficient_of_at_least_100_microvolt_per_K": {"highest_power_factor_over_relaxation_time_1e10_W_per_m_K2_s": {"300 K": 2.9, "600 K": 13, "900 K": 33}, "doping_at_that_power_factor_per_cm3": {"300 K": 3e+19, "600 K": 2e+20, "900 K": 5e+20}, "seebeck_coefficient_at_that_power_factor_microvolt_per_K": {"300 K": -101, "600 K": -101, "900 K": -100}}, "gap_of_these_bands_eV": 0.97}, "structure": {"cell": {"a": 10.366, "b": 6.044, "c": 6.062, "beta": 124.71}, "sites": [["Sr", "4i", 0.2475, 0, 0.7265], ["Bi", "2a", 0, 0, 0], ["Bi", "2d", 0, 0.5, 0.5], ["O", "4i", 0.264, 0, 0.1539], ["O", "8j", 0.0637, 0.2569, 0.3272]], "relaxed_in": "r²SCAN", "starting_structure": "a calculated one from the Alexandria database"}, "ground_state": {"method": "r²SCAN", "program": "dft", "energy_above_hull_meV_per_atom": 19, "magnetic_order": "none"}, "notes_on_the_results": {"notes": ["The bands are r²SCAN's, corrected by a fit to HSE06's own levels at 53 k-points. Near the edges the fit misses a point that is left out of it by about 2 meV, on average.", "The bands have a gap of 0.97 eV, against a gap of 0.55 eV in r²SCAN with spin–orbit coupling. HSE06 was made self-consistent on a thin k-mesh, which can widen a narrow gap by about 0.05 eV.", "Within 0.3 eV of their bottom, the conduction bands have minima at the zone-boundary point k = (0, 0, 0.5) (one valley) and at the zone-boundary point k = (1, 0, −0.5) (one valley, 0.15 eV higher). Here k is in the reciprocal axes of the conventional cell. Valleys with a barrier of under 15 meV between them count as one.", "The undoped crystal's own electrons and holes change the coefficient by 10 μV/K or more up to 10¹⁸ per cm³ at 900 K, and the second set's often at heavier doping and lower temperature too. Those values hang on the gap, and on giving electrons and holes the same relaxation time.", "The undoped values hang on the gap, and the coefficient above all on the assumption that electrons and holes have the same relaxation time. At 600 K they hold only for a perfect crystal, since a real one's defects can outnumber so few carriers. At 600 K the coefficient can be tens of μV/K off, since the sums count no state over 18 kT from the Fermi level. At 300 K the gap is too wide for the sums to give them.", "A null Seebeck coefficient at one doping is where the Fermi level would lie over 0.5 eV beyond the gap, which wasn't calculated.", "The highest power factor is sought among the dopings of 10¹⁷ to 10²¹ per cm³ that give the coefficient the carriers' own sign, and leave the Fermi level within 0.5 eV of the gap. At 300 and 600 K it is still rising at one of those limits. At 300, 600 and 900 K its coefficient is under 100 μV/K in size, so the carriers' own conduction of heat would leave a poor thermoelectric.", "The remaining notes are on the crystal's structure and ground state.", "The crystal lies 19 meV per atom above another structure of this formula, a measured one (COD 1008815) in space group P2_1/c.", "At its size, the gap in r²SCAN is typically 20 to 40% too narrow, by our tests, and can be under half the real one."]}, "run_times": {"this_property": ["r²SCAN+SOC single point with band energies, 8 runs (10 atoms, 5×5×5 k-mesh): from 8 s (bands at 10 k-points) to 30 s (bands at 149 k-points) on 16 vCPUs (AMD EPYC), summing to 2.5 min.", "Gaussian-process model of a hybrid's correction to the bands, 3 runs: 1 to 2 s each on 4 vCPUs (AMD EPYC), summing to 5 s.", "HSE06+SOC single point with band energies, 2 runs (10 atoms, 3×3×3 k-mesh, light settings): 55 s (bands at 19 k-points) and 65 s (bands at 24 k-points) on 16 vCPUs (AMD EPYC).", "BoltzTraP2, band interpolation and Boltzmann transport (10 atoms, 2 bands, 597 irreducible k-points): 7 s on 4 vCPUs (AMD EPYC).", "BoltzTraP2, band interpolation and search for valleys (10 atoms, 2 bands, 597 irreducible k-points): 5 s on 4 vCPUs (AMD EPYC).", "Together these used 73 vCPU-minutes."]}}